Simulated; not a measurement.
{"formula": "Mg2Sn", "space_group": "Fm-3m", "property": "point defect", "of": {"defect": "Li on Mg's site"}, "method": {"name": "r²SCAN supercell at one k-point, searched from several starting structures in PBEsol, corrected for its size, and set against HSE06's band edges", "program": "VASP 6.6.1, with our DFT code for the band edges and the permittivity, and pydefect 0.10.1 for the correction", "known_error": "Twenty-four acceptors' levels were 0.26 eV from measured ones on average, and mostly too deep; formation energies were 0.5 eV off for Schottky and Frenkel pairs, nearly all in halides, and a like calculation of neutral oxygen vacancies was 0.8 eV off."}, "notes": ["Charges from +1 to −1 were calculated, in a supercell of 48 atoms whose images lie 11.7 Å apart. There, at one mean-value k-point, away from Γ, VASP relaxed eight defect structures with PBEsol, and then, with r²SCAN, the best at each charge that the defect held. A relaxation stops, often at its first step in the second functional, once it is predicted to gain under 4 meV more in the first or 8 meV in the second, and that gain is counted. One that runs out of steps may have up to 50 meV left. The size correction (after Kumagai and Oba) uses a static permittivity of 22.", "Aligned by the mean electrostatic potential, HSE06's valence-band top lies 0.12 eV below r²SCAN's, and its conduction-band bottom 0.10 eV below r²SCAN's, whose gap is 0.17 eV with the supercell's settings. Unless it is said below, a deep level stays put while those edges move, so its depth changes by that edge's shift.", "Only the nearest neighbours are listed, so longer bonds may be left out.", "The values leave out spin–orbit coupling.", "The remaining notes are on the crystal's structure and ground state.", "With spin–orbit coupling a gap in r²SCAN is usually too narrow, so it needn't be nearer the real one than the gap without."], "caution": "The crystal's structure or ground state is in some doubt; see the notes after the results.", "structure": {"cell": {"a": 6.76}, "sites": [["Mg", "8c", 0.25, 0.25, 0.25], ["Sn", "4a", 0, 0, 0]], "relaxed_in": "r²SCAN", "starting_structure": "a measured one from the Crystallography Open Database"}, "values": {"host_band_gap_eV": 0.2, "stable_charges": [0, -1], "transition_levels": [{"charges": "0/-1", "above_valence_band_eV": 0.01, "below_conduction_band_eV": 0.18, "kind": "shallow acceptor"}], "formation_energy_with_fermi_level_at_valence_band_top_eV": {"0": 0.11, "-1": 0.12}, "formation_energy_with_fermi_level_in_mid_gap_eV": 0.02, "growth_for_these_energies": {"favours_the_defect": "most", "chemical_potentials_from_elements_at_0_K_eV": {"Li": -0.6, "Mg": -0.36}, "in_equilibrium_with": ["solid LiSn from the Materials Project", "solid Li₉Mg₃Sn₄ from our own calculations"]}}, "ground_state": {"method": "r²SCAN", "program": "our DFT code", "energy_above_hull_meV_per_atom": 0, "magnetic_order": "none"}, "notes_on_the_results": {"notes": ["The level (0/−1) is shallow: no deeper state of its hole was found by a search that began in PBEsol, and a hydrogen-like model with a calculated band mass of 0.5 free-electron masses binds it by roughly 0.014 eV.", "At a charge of −1, it has 4 Sn at 2.92 Å and 6 Mg at 3.34 Å, where Mg had 4 Sn at 2.93 Å and 6 Mg at 3.38 Å.", "With the Fermi level less than 0.08 eV below the conduction-band bottom its energy is below zero, so it would form until it had pushed the Fermi level back.", "The remaining notes are on the crystal's structure and ground state.", "In r²SCAN, a gap as narrow as this crystal's is often half the real one, or less."]}, "run_times": {"this_property": ["Our DFT code, r²SCAN single point (3 atoms, 5×5×5 k-mesh): 3 s on 4 vCPUs (Intel Xeon 6975P-C).", "Our DFT code, HSE06 single point with band energies (3 atoms, 6×6×6 k-mesh, bands at 2 k-points): 15 s on 16 vCPUs (Intel Xeon).", "Our DFT code, r²SCAN single point with band energies (3 atoms, 6×6×6 k-mesh, bands at 4 k-points): 3 s on 4 vCPUs (AMD EPYC).", "Our DFT code, r²SCAN DFPT Γ-point phonons, permittivity and Born charges with their ground state (3 atoms, 6×6×6 k-mesh, 9×9×9 k-mesh for the density and further k-points of its own for the field's response): 38 s on 4 vCPUs (AMD EPYC).", "pydefect, finite-size charge corrections, 7 runs: 2 to 3 s each on 4 vCPUs (AMD EPYC), summing to 16 s.", "Its runs, timed or not, include those on the perfect crystal, and any on an element, but not those behind its hull of competing phases."]}}